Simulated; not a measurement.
{"formula": "ScPtGaGe", "space_group": "Cmc2_1", "property": "electric field gradients and quadrupole couplings", "method": {"name": "r²SCAN", "program": "dft", "known_error": "These runs use's own PAW data, which differ from the ground state's."}, "notes": ["The gradients are for atoms at rest. Vzz is the tensor's principal value of largest size. A coupling is the size of eQVzz/h, for the isotope's tabulated quadrupole moment Q (Stone, IAEA, INDC(NDS)-0833, 2021).", "Spin–orbit coupling is left out, which can move the gradients at and beside Pt. In our tests it moved some heavy elements' by next to nothing, and Bi's in Bi₂Se₃ by over half.", "We haven't compared a gradient at Pt with measurement, so the known error doesn't cover it."], "caution": "Some of these results are doubtful; see the notes after them.", "structure": {"cell": {"a": 4.222, "b": 9.851, "c": 6.506}, "sites": [["Sc", "4a", 0, 0.0832, 0], ["Pt", "4a", 0, 0.2025, 0.4995], ["Ga", "4a", 0, 0.3746, 0.2037], ["Ge", "4a", 0, 0.3739, 0.7945]], "relaxed_in": "r²SCAN", "starting_structure": "a calculated one from the Open Quantum Materials Database"}, "values": {"sites": {"Sc": {"Vzz_1e21_V_per_m2": 1.91, "asymmetry": 0.94, "isotope": "45Sc", "quadrupole_coupling_size_MHz": 10.1, "highest_NQR_line_MHz": 1.97}, "Pt": {"Vzz_1e21_V_per_m2": 10.9, "asymmetry": 0.08, "Vzz_axis": "at 31° to its shortest bond (to Ge)"}, "Ga": {"Vzz_1e21_V_per_m2": 3.93, "asymmetry": 0.64, "isotope": "69Ga", "quadrupole_coupling_size_MHz": 16.2, "highest_NQR_line_MHz": 8.65}, "Ge": {"Vzz_1e21_V_per_m2": 3.39, "asymmetry": 0.85, "isotope": "73Ge", "quadrupole_coupling_size_MHz": 16.1, "highest_NQR_line_MHz": 2.52}}}, "ground_state": {"method": "r²SCAN", "program": "dft", "energy_above_hull_meV_per_atom": 67, "magnetic_order": "none"}, "notes_on_the_results": {"notes": ["Among the atoms of Pt, Vzz lies along 2 different directions.", "By Löwdin's projections in the DFT code, Pt's d orbitals hold 8.96 electrons, and dxy + dx²−y² − (dxz + dyz)/2 − dz² is +0.04, with z along the axis of Vzz. These counts move charge from anions to cations, so they compare only between sites with like neighbours, and to about 0.03 electron. A positive imbalance makes Vzz more positive, but uneven p orbitals, which aren't counted, often outweigh it.", "The gradient at Pt is what is left of large parts that cancel.", "At Sc, Ga and Ge, a coarser mesh of k-points may change the gradient by up to a quarter, or by 0.04 × 10²¹ V/m² where it is small.", "Where the asymmetry is near 1, Vzz's sign and axis say little."]}, "run_times": {"this_property": ["r²SCAN single point with electric field gradients (8 atoms, 3,000 k-points): 2.6 min on 4 vCPUs (Intel Xeon).", "r²SCAN single point with electric field gradients on a coarser k-mesh as a check (8 atoms, 1,350 k-points): 1.7 min on 4 vCPUs (Intel Xeon).", "r²SCAN single point (8 atoms, 648 k-points): 67 s on 4 vCPUs (Intel Xeon).", "Together these used 22 vCPU-minutes."]}}